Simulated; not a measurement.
{"formula": "Ni", "space_group": "Fm-3m", "property": "the elastic constants, and the bulk, shear and Young's moduli", "method": {"name": "small strains, starting from the crystal as relaxed in r²SCAN+D3", "program": "our DFT code", "run_in": "r²SCAN+D3", "as_run": ["Our DFT code strained the relaxed crystal, in r²SCAN+D3."], "in_general": "The cell is strained slightly along each independent direction, its atoms are relaxed, and the elastic constants are read from the stresses, in the ground state's own method and magnetic order. The moduli are Hill's means for a dense polycrystal at 0 K. They say how a perfect crystal gives at first, and nothing of when it yields or breaks. Our DFT code, VASP or ABINIT gives the forces and stresses, and our own scripts fit the constants to them. Outside our DFT code they also relax the atoms, and they correct VASP's stress for its cutoff."}, "notes": ["Our DFT code strained the relaxed crystal, in r²SCAN+D3."], "structure": {"cell": {"a": 3.46}, "sites": [["Ni", "4a", 0, 0, 0]], "relaxed_in": "r²SCAN+D3", "starting_structure": "a measured one from the Crystallography Open Database"}, "values": {"bulk_modulus_in_GPa": 229, "shear_modulus_in_GPa": 114, "Young's_modulus_in_GPa": 293}, "notes_on_the_results": {"notes": ["Elastic constants in GPa (atoms relaxed under strains of about 2%): C₁₁ = 324, C₁₂ = 181, C₄₄ = 156.", "A polycrystal, by Hill's mean: bulk modulus 229 GPa, shear modulus 114 GPa, Young's modulus 293 GPa, Poisson's ratio 0.29."]}, "run_times": {"this_calculation": ["Our DFT code, r²SCAN+D3 relaxation in a fixed cell for the elastic constants, 2 runs (1 atom, 33×33×33 k-mesh, spin-polarised, 1 step): 38 to 46 s each on 16 vCPUs (Intel Xeon).", "Our DFT code, r²SCAN+D3 relaxation in a fixed cell for the elastic constants (1 atom, 33×33×33 k-mesh, spin-polarised, 1 step): 14 s on 4 vCPUs (AMD EPYC).", "Together these used 23 vCPU-minutes."]}}